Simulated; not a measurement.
{"formula": "Co5Ni", "space_group": "Cmmm", "property": "optical response and colour of a metal", "method": {"name": "r²SCAN", "program": "dft", "known_error": "In our tests on 21 metals, its reflectance near 633 nm missed the measured one by 4 percentage points in the median, but by 19 to 28 in copper, TiN and AuAl₂, and in an earlier test by 38 in VN."}, "notes": ["The spectrum is that of independent particles, without local fields or spin–orbit coupling. The free electrons' damping isn't calculated, but taken as 0.1 eV. The transitions between bands are smeared by 0.1 eV, and their lifetimes, which would smooth peaks and dips, are left out.", "A reflectance is a flat surface's at normal incidence, and the colour is that of its mirror reflection in daylight. They and ε are means over polarisations. The film is free-standing and has that mean ε, and the sunlight is AM1.5G. The sphere is far smaller than the wavelength, and a value for a range is a mean over photon energy. The dip is the lowest clear local minimum from 390 to 750 nm, and its place is only rough.", "These are the figures of the magnetic order that is given, and can change much with that order. The plasma energy and colour can be far off if the moments are false.", "The lowest plasmon is taken as the first energy at which ε₁ rises through zero with an ε₂ under 2, or under 5 if that zero is sharp. The strongest peak of energy loss can lie far higher. Over 8 eV ε₁ often grazes zero, so the plasmon can be many eV wide, and another zero could have counted. Its energy hasn't been tested against measurement.", "The remaining notes are on the crystal's structure and ground state.", "r²SCAN puts the magnetic metals Cr, Fe and Co too low in energy beside many of their compounds, so one that has been made can seem unstable, most of all where that element is among its competing phases.", "r²SCAN can give a metal moments that are too large, or that the real one lacks, and can choose the wrong order."], "structure": {"cell": {"a": 3.504, "b": 10.471, "c": 3.518}, "sites": [["Co", "2a", 0, 0, 0], ["Co", "4i", 0, 0.3336, 0], ["Co", "4j", 0, 0.1668, 0.5], ["Ni", "2c", 0.5, 0, 0.5]], "relaxed_in": "r²SCAN", "starting_structure": "a calculated one from the Alexandria database"}, "values": {"unscreened_plasma_energy_of_free_electrons_eV": 7.29, "least_unscreened_plasma_energy_over_polarisations_eV": 7.14, "polarisation_of_plasmon_and_onset": "none, as they are those of the mean ε", "lowest_plasmon_eV": 12.0, "interband_onset_eV": null, "reflectance_percent": {"450 nm": 57, "550 nm": 61, "633 nm": 66, "650 nm": 66}, "permittivity_at_633_nm": {"ε1": -11, "ε2": 19}, "dip_in_reflectance": {"wavelength_nm": 450, "reflectance_percent": 57}, "interband_ε2": {"0.5 eV": 69, "0.75 eV": 44, "1 eV": 30, "1.25 eV": 25, "1.5 eV": 21, "2 eV": 18, "3 eV": 17, "5 eV": 3.9}, "plasmonic_quality_−ε1/ε2_at_633_nm": 0.56, "colour_CIELAB": {"L*": 82, "a*": 3, "b*": 3, "C*": 4}, "sunlight_absorbed_by_an_opaque_piece_percent": 28, "daylight_through_a_10_nm_film_percent": 23, "width_of_hyperbolic_range_eV": 0.0, "absorption_of_a_small_sphere_in_water_um2_per_um3": {"400 to 700 nm": 14, "700 to 1350 nm": 3.6}, "mean_interband_ε2_from_800_to_2500_nm": 35}, "ground_state": {"method": "r²SCAN", "program": "dft", "energy_above_hull_meV_per_atom": 20, "magnetic_order": "ferromagnetic"}, "notes_on_the_results": {"notes": ["The free electrons' plasma energy is 7.29 eV (7.4 along a, 7.1 along b and 7.4 along c). The mean ε₁ first rises through zero at 6.63 eV, but with an ε₂ of 4.5 that is too damped to count as a plasmon. With such a loss a zero counts only if its width is under a fifth of its energy, and this one's width is more than that energy. The lowest zero that is sharp, or has little loss, is the plasmon at 12.00 eV.", "Up to 8 eV, the mean ε₂ of the transitions between bands has a local peak of 5.9 at 7.1 eV. It is already over 1 at 0.3 eV, the lowest energy that is looked at, so no onset is given. A clear window, in which it stays under 1 just above the plasmon, is looked for only where the plasmon lies under 5 eV.", "The absorption of a small sphere of it in water has no strong, clear peak between 0.5 and 5 eV, but rises to 134 μm² per μm³ by 5 eV. The sphere's plasmon needs ε₁ near −3.5 and a small ε₂."]}, "run_times": {"this_property": ["r²SCAN single point with independent-particle optics (6 atoms, 1,344 k-points, 672-point k-mesh for the optics, 111 bands, k·p interpolation between the k-points, spin-polarised): 5.0 min on 4 vCPUs (AMD EPYC)."]}}